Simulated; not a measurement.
{"formula": "ScRh5", "space_group": "Cmmm", "property": "Bader charges", "method": {"name": "r²SCAN, with Bader's analysis of the density", "program": "our DFT code", "known_error": "In our tests on over 100 crystals, our DFT code's and VASP's mean charges of an element differed by 0.01 e in the median, and by about 0.3 e at most, in perchlorates, where our DFT code's match a calculation with all the electrons."}, "notes": ["Sites are numbered by element in the order of the structure's list, and are given only where an element's atoms differ by 0.05 e or more.", "A Bader charge is not an oxidation state: in a salt it's usually smaller, and in an alloy it also counts how the atoms share the space.", "Our own script averages the atoms' charges, and gives any maximum of the density on a bond between two like atoms of a non-metal or metalloid to those atoms.", "Electrons between the atoms, as in an electride, count as an atom's unless the density has a maximum there."], "values": {"mean_charges_e": {"Sc": 1.6, "Rh": -0.32}, "charges_of_unlike_sites_e": {"Rh1": -0.53, "Rh2": -0.26, "Rh3": -0.28}, "mean_basin_volumes_Å3": {"Sc": 9.2, "Rh": 15.5}}, "structure": {"cell": {"a": 3.845, "b": 11.797, "c": 3.831}, "sites": [["Sc", "2a", 0, 0, 0], ["Rh", "2c", 0.5, 0, 0.5], ["Rh", "4i", 0, 0.3293, 0], ["Rh", "4j", 0, 0.1717, 0.5]], "relaxed_in": "r²SCAN", "starting_structure": "a calculated one from the Open Quantum Materials Database"}, "ground_state": {"method": "r²SCAN", "program": "our DFT code", "energy_above_hull_meV_per_atom": 58, "magnetic_order": "none"}, "run_times": {"this_property": ["Our DFT code, r²SCAN single point with Bader charges (6 atoms, 972 k-points): 21 s on 4 vCPUs (AMD EPYC)."]}}